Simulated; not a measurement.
{"property": "capture of carriers at a defect's level", "host": "bixbyite Y₂O₃", "formula": "Y2O3", "space_group": "Ia-3", "defect": "Sc on a site of Y", "symbol": "Sc_Y", "level": "(+1/0)", "lies_on": "site 1 of Y's 2 kinds (6 O at a mean 2.28 Å in the crystal)", "series": ["Capture at the levels of Sc_Y in bixbyite Y₂O₃", "Capture at the (+1/0) level of Sc_Y in bixbyite Y₂O₃, alone and with a neighbouring defect", "Capture at the (+1/0) level of defects on a site of Y in bixbyite Y₂O₃", "Capture at the (+1/0) level of Sc on a cation's site, in several hosts"], "method": "Every value is calculated by DFT, and not measured, in our plane-wave PAW DFT code. Each is under its method's name: the screened hybrid HSE06; DD-r²SCAN, which is r²SCAN with a share of 1/ε∞ = 0.267 of unscreened exact exchange; the middle-range hybrid HISS; or plain r²SCAN, whose gap is too narrow. The cell has 160 sites, on r²SCAN's lattice, with one mean-value k-point and smooth cutoffs centred on 510 eV (HSE06 and HISS) and 540 eV (DD-r²SCAN and r²SCAN). Each charge's start came from a search of many sites, shapes and spins in r²SCAN and HSE06. HSE06 relaxed those starts. To find two states that a downhill path joins, one charge's structure is then given the other charge and relaxed. Each method relaxed both states at those spins, and followed each along the line through the minima, with closed shells kept unpolarised. Lower electronic states were searched for at both minima's structures, and not at the other points. The points take a looser SCF tolerance than the default, which moved a test's energy by under 0.2 meV. Where the carrier leaves its orbital on the defect, the difference of the two curves is extended as a straight line. Levels have Kumagai and Oba's correction (Phys. Rev. B 89, 195205), and count from that method's own band edges. The ions beyond the cell are added, as a second vibration that a point charge displaces, to the relaxation energies, Huang–Rhys factors, light, barriers and cross-sections. Cross-sections follow Alkauskas, Yan and Van de Walle (Phys. Rev. B 90, 075202), on each method's anharmonic curves. All take HSE06's electron–phonon coupling with the bands within 26 meV of the edge, uncorrected for the cell's charge, and a point charge's Sommerfeld factor at HSE06's harmonic mean mass. That analysis is by our own code. There is no spin–orbit coupling, dispersion term, vibrational entropy or narrowing of the gap by vibrations.", "lab_check": {"result": "This kind missed most of the marks that were set before it was compared with measurements. Only its levels passed. The figures are HSE06's, mostly for Si, Ge and GaN, and no gate oxide or silicon nitride was checked.", "levels": "Passed in HSE06 and DD-r²SCAN, and missed in the other two. 55 of 57 were found, and missed by 0.13 eV on average (10% of the gap), and by up to 0.67. DD-r²SCAN's missed by 0.13, HISS's by 0.18 and r²SCAN's by 0.28. Differences within a host missed by 0.14 eV, which is 90% of their mean size, though those over 0.2 eV had the right sign in 93% of pairs. The only three in oxides (Ga₂O₃ and ZnO) were all about 0.4 eV too shallow (34 to 71% of their depth). HSE06's gaps of GaN and AlN are 8% too narrow, and the other hybrids' 5 to 16% too wide. Oxides' gaps may be further off.", "relaxation_energies": "Missed. 20 were too large by 0.17 eV on average (53% of the measured mean), as an offset and not a factor, and the other hybrids' were larger still. In GaN about 0.07 eV of that comes from how the measured ones are defined. Changes within a host were good to 28%, and those over 0.1 eV had the right sign in 96% of pairs. Ten phonon energies were 37% too low, largely as they leave out the ions beyond the cell.", "light": "Missed. All 16 energies were too low, by 0.45 eV on average (17%; DD-r²SCAN's missed by 12% and HISS's by 11%) and by up to 1.3 in ZnO, though changes over 0.2 eV within a host all had the right sign. Ten widths in GaN were within 11% on average, but their order was unreliable.", "cross_sections": "Missed badly. 30 of 44 got a value. The 16 that release under three times their relaxation energy were off by a median factor of 10, and by up to 10⁵. The other 14 were off by a median factor of about 6,000, and by up to 10¹⁰ or more, nearly all too low, as were all 7 at attractive centres.", "barriers": "Missed. The cross-sections' own had a value for only 11, which missed by 0.02 eV on average, or as much as their size. Of the 16 classical barriers on the curves, 8 were under 0.1 eV, and the rest were 0.12 to 2.3 eV. So a high barrier or a small cross-section here doesn't show that the real capture is slow."}, "known_error": "A random sample, of 69 levels of 25 defects, was repeated in HSE06 in a cell about twice as large, at one k-point. In gaps over 2 eV the levels moved by 0.3% of the gap on average, the relaxation energies by 1.5% of their mean and the barriers by 5% of theirs. In narrower gaps those were 1.3%, 7% and 27%, the last mostly in a few cases. Cross-sections typically moved under twofold, but at worst by over 10⁵ (in Ge). By the later, fuller set of those repeats, about one in nine distances between the minima, and one in seven Huang–Rhys factors, moved by 10% or more. Searching 26 crossings in all coordinates changed their barriers by about 20% of their mean, and lowered 5 by over 0.1 eV. In a small cell, VASP's HSE06 repeated 172 sums of the two relaxation energies to 0.3% of their mean in the wider gaps, and to 0.5% in the narrower. In one more it ended in another electronic state, and was 55% higher. A barrier that rests on an extended curve is rough. Searching 47 defects again, with three times the random moves, found a state that was over 0.1 eV lower at 5 of their 154 stable charges (3%), all in oxides.", "definitions": "Q is the mass-weighted distance along the straight line from the higher charge's minimum (x = 0) to the lower's (x = 1). A charge's relaxation energy is its energy at the other's structure above its own minimum. Its phonon energy is from the cell's curvature along Q about that minimum, and its Huang–Rhys factor counts the phonons in its relaxation. A barrier on the curves is the least classical energy at which the two states meet, with the carrier at its band's edge. Tunnelling or a crossing off the line can make a real activation energy far lower, and a repulsive centre's field adds to it. Marcus's is (released − λ)²/4λ, for the mean relaxation energy λ, where the two are within twofold. A capture is inverted if it releases more than the final charge's relaxation energy. Light's energies are vertical ones, between the level and that band's edge. They're given where they lie in the gap and both charges keep the carrier on the defect, and don't show that it glows. A width is at half height, for a Gaussian. It takes one vibration along the line for all those in the cell, and so is narrower than they would give wherever soft and stiff ones both take part. A cross-section is for direct capture by many phonons alone, into one final structure, and is the coefficient over √(3kT/m), with the density-of-states mass. It leaves out capture through excited or hydrogen-like states, other vibrations, Auger capture and light, so a real one can be far larger. The carrier is taken to be in its band, though many oxides trap holes by themselves. A host's atom between the sites, with an empty site beside it, has sometimes just swung aside by about 1 Å, with its bonds whole. A small v is a vacancy.", "notes_with_values_in_HSE06_unless_they_name_another_method": ["In this host HSE06 traps a hole with no defect, about 0.13 eV from its band's edge. So a defect binds one only by as much as its level is deeper than that.", "Some of these results are doubtful; see the notes after them."], "band_gap_eV": {"HSE06": 5.66, "DD-r²SCAN": 6.82, "HISS": 6.42, "r²SCAN": 4.67}, "level_above_valence_band_eV": {"HSE06": 0.27, "DD-r²SCAN": 0.99, "HISS": 0.76}, "distance_between_the_minima_u½Å": {"HSE06": 2.67, "DD-r²SCAN": 2.82, "HISS": 2.87}, "longest_move_of_an_atom_Å": {"HSE06": 0.19, "DD-r²SCAN": 0.2, "HISS": 0.21}, "part_of_each_relaxation_energy_from_ions_beyond_the_cell_eV": 0.29, "states": [{"charge": 1, "net_spin_μB": 1, "structure_in_HSE06": "One Sc lies on a 6-fold site of Y, with 6 O at 2.06 to 2.29 Å.", "relaxation_is_a_rough_one_from_an_extended_curve_in": "HSE06, DD-r²SCAN and HISS", "relaxation_energy_eV": {"HSE06": 1.0, "DD-r²SCAN": 1.21, "HISS": 1.31}, "phonon_energy_meV": {"HSE06": 30, "DD-r²SCAN": 32, "HISS": 33}, "Huang_Rhys_factor": {"HSE06": 28.0, "DD-r²SCAN": 32.0, "HISS": 35.0}}, {"charge": 0, "net_spin_μB": 0, "structure_in_HSE06": "One Sc lies on a 6-fold site of Y, with 6 O at 2.18 Å.", "relaxation_energy_eV": {"HSE06": 1.31, "DD-r²SCAN": 1.46, "HISS": 1.52}, "phonon_energy_meV": {"HSE06": 36, "DD-r²SCAN": 37, "HISS": 38}, "Huang_Rhys_factor": {"HSE06": 32.0, "DD-r²SCAN": 35.0, "HISS": 37.0}}], "electron_capture": {"reaction": "Sc_Y(+1) + e⁻ → Sc_Y(0)", "centre": "attractive", "energy_released_eV": {"HSE06": 5.39, "DD-r²SCAN": 5.83, "HISS": 5.66}, "barrier_on_the_curves_eV": {"HSE06": "over 2.5", "DD-r²SCAN": "over 2.5", "HISS": "over 2.5"}, "Marcus's_barrier_eV": {"HSE06": "over 2.5", "DD-r²SCAN": "over 2.5", "HISS": "over 2.5"}, "emitted_light_eV": {"HSE06": 4.08, "DD-r²SCAN": 4.37, "HISS": 4.14}, "its_width_at_0_K_eV": {"HSE06": 0.57, "DD-r²SCAN": 0.59, "HISS": 0.59}, "doubts_on_the_cross_section": "In HSE06 the capture releases over three times its relaxation energy, where one vibration gives far too little, and other routes usually take over. An attractive centre often captures much faster through its hydrogen-like states.", "direct_multiphonon_cross_section_at_300_K_cm²": {"HSE06": "under 1e-24", "DD-r²SCAN": "under 1e-24", "HISS": "under 1e-24"}, "in_HSE06": {"coupling_eV_per_u½Å": 0.0062, "coupling_taken_at": "Sc_Y(+1)", "Sommerfeld_factor_at_300_K": 9.2}}, "hole_capture": {"reaction": "Sc_Y(0) + h⁺ → Sc_Y(+1)", "centre": "neutral", "energy_released_eV": {"HSE06": 0.27, "DD-r²SCAN": 0.99, "HISS": 0.76}, "barrier_rests_on_an_extended_curve_in": "HSE06, DD-r²SCAN and HISS", "barrier_on_the_curves_eV": {"DD-r²SCAN": 0.01, "HISS": 0.07}, "Marcus's_barrier_eV": {"HSE06": 0.17, "DD-r²SCAN": 0.02, "HISS": 0.08}, "absorbed_light_that_frees_the_carrier_eV": {"HSE06": 1.58, "DD-r²SCAN": 2.45, "HISS": 2.28}, "direct_multiphonon_cross_section_at_300_K_cm²": {"HSE06": 3.1e-17, "DD-r²SCAN": 6.2e-15, "HISS": 7.8e-16}, "its_range_among_the_hybrids_in_decades": 2.3, "in_HSE06": {"coupling_eV_per_u½Å": 0.016, "coupling_taken_at": "Sc_Y(+1)", "Sommerfeld_factor_at_300_K": 1.0, "coefficient_at_300_K_cm³_per_s": 2.2e-10, "cross_section_cm²": {"150 K": 3.6e-18, "450 K": 9.4e-17}, "its_activation_energy_near_300_K_eV": 0.08}}, "agreement_between_methods": {"the_level_lies": {"in the gap's lower half": "HSE06, DD-r²SCAN and HISS"}, "the_lower_barrier_on_the_curves_is": {"the hole's": "HSE06, DD-r²SCAN and HISS"}, "the_electron's_capture_is": {"inverted": "HSE06, DD-r²SCAN and HISS"}, "the_hole's_capture_is": {"not inverted": "HSE06, DD-r²SCAN and HISS"}, "range_of_λ_among_the_hybrids_as_percent_of_its_mean": 20}, "atoms_in_HSE06": {"orbital_that_takes_the_carrier": "By Löwdin's projections at x = 0.5 and one k-point, which can make like atoms differ, it has 53% on O6 (mostly p), 10% on O7 (mostly p) and 8% on O4 (mostly p), and 5% on the half of the atoms that is furthest from the defect.", "bonds_and_near_distances_that_change_most_Å_from_+1_to_0": ["Y2–O6 2.637 → 2.324", "Y1–O6 2.413 → 2.288", "O1–Sc1 2.060 → 2.179", "Y2–O9 2.161 → 2.275", "O6–Sc1 2.286 → 2.179", "Y3–O10 2.241 → 2.335"], "columns": "atom | place at x = 0, in Å from the defect's middle | move to x = 1, in Å | moments at x = 0 and 1, in μB | Bader charges likewise", "nearest_atoms": ["Sc1 | 0.00 0.00 0.00 | -0.10 0.07 -0.07 | 0.00 0.00 | 2.16 2.17", "O1 | 1.25 -0.90 1.36 | -0.01 0.01 -0.01 | 0.00 0.00 | -1.47 -1.48", "O2 | 0.88 -1.36 -1.39 | -0.02 0.00 -0.03 | 0.01 0.00 | -1.47 -1.48", "O3 | -1.49 -1.28 0.88 | -0.03 0.01 0.01 | 0.00 0.00 | -1.48 -1.48", "O4 | -1.08 1.50 1.16 | 0.02 0.00 0.11 | 0.06 0.00 | -1.45 -1.48", "O5 | 1.32 1.41 -1.04 | 0.00 0.00 0.00 | 0.01 0.00 | -1.48 -1.48", "O6 | -1.36 0.89 -1.60 | -0.08 0.14 0.11 | 0.74 0.00 | -0.95 -1.48", "Y1 | -0.04 2.76 -2.37 | -0.07 -0.07 0.03 | 0.00 0.00 | 2.23 2.23", "Y2 | -2.80 2.42 -0.01 | 0.08 -0.08 -0.06 | 0.01 0.00 | 2.22 2.23", "O7 | -1.49 -0.92 -3.83 | 0.00 -0.05 -0.06 | 0.08 0.00 | -1.44 -1.49", "Y3 | -3.20 0.02 -2.76 | 0.11 0.04 0.05 | 0.00 0.00 | 2.22 2.23", "O8 | -4.27 1.57 -1.45 | -0.06 -0.01 0.00 | 0.03 0.00 | -1.48 -1.49", "O9 | -3.91 3.99 0.98 | 0.00 -0.01 -0.01 | 0.01 0.00 | -1.47 -1.49", "O10 | -4.38 -1.43 -4.00 | 0.02 0.01 0.01 | 0.00 0.00 | -1.48 -1.49"]}, "curves_in_HSE06": {"columns": "x | Q in u½Å | the cell's energy in eV above its own minimum, of Sc_Y(+1) | of Sc_Y(0). Brackets mark a point that the curve leaves out, as one charge's electrons are changing their state there or before it, and a dash one that wasn't obtained.", "points": ["-1.73 | -4.64 | 2.608 | 6.925", "-1.29 | -3.44 | 1.407 | 4.925", "-0.86 | -2.30 | 0.610 | 3.316", "-0.45 | -1.20 | 0.161 | 2.063", "0.00 | 0.00 | 0.000 | 1.016", "0.25 | 0.67 | 0.045 | 0.584", "0.50 | 1.34 | 0.164 | 0.266", "0.75 | 2.00 | (0.302) | 0.068", "1.00 | 2.67 | (0.326) | 0.000", "1.36 | 3.64 | (0.468) | 0.155", "1.70 | 4.55 | (0.915) | 0.623", "2.03 | 5.43 | (1.698) | 1.429", "2.35 | 6.29 | (2.882) | 2.638"]}, "host_crystal": {"primitive_cell_Å": ["5.3045 5.3045 5.3045", "5.3045 -5.3045 -5.3045", "-5.3045 5.3045 -5.3045"], "supercell_matrix": [[-1, 1, 0], [0, -1, 1], [1, 2, 1]], "nearest_image_Å": 15, "means_over_directions_in_r²SCAN": {"optical_permittivity": 3.75, "static_permittivity": 12.8, "mean_longitudinal_optical_phonon_meV": 74}, "masses_of_one_band_and_valley_in_HSE06": {"electron": {"density_of_states": 0.52, "harmonic_mean": 0.52}, "hole": {"density_of_states": 2.9, "harmonic_mean": 2.5}}}, "notes_on_the_results": {"notes_with_values_in_HSE06_unless_they_name_another_method": ["In r²SCAN a carrier spread over the cell on relaxing, so there are no values.", "With no defect, this host traps two holes in HSE06 as an O–O bond, and this level is little deeper than that, if at all. "]}, "run_times": ["HSE06 relaxation and search for lower electronic states in our DFT code, 3 runs (160 atoms): 27 to 40 s each on one H100.", "HSE06 in our DFT code: both charges' relaxations, the points of both curves, and the searches for lower electronic states (160 atoms): 308 s on one H100.", "HSE06 relaxation of the perfect supercell, and band edges in the primitive cell, in our DFT code (160 atoms): 20 s on one H200.", "HSE06 electron–phonon couplings with the band edges in our DFT code (160 atoms): 218 s on one H100.", "DD-r²SCAN in our DFT code: both charges' relaxations, the points of both curves, and the searches for lower electronic states (160 atoms): 365 s on one H100.", "DD-r²SCAN relaxation of the perfect supercell, and band edges in the primitive cell, in our DFT code (160 atoms): 20 s on one H200.", "HISS in our DFT code: both charges' relaxations, the points of both curves, and the searches for lower electronic states (160 atoms): 387 s on one H100.", "HISS relaxation of the perfect supercell, and band edges in the primitive cell, in our DFT code (160 atoms): 37 s on one H200.", "r²SCAN in our DFT code: both charges' relaxations, the points of both curves, and the searches for lower electronic states (160 atoms): 1,100 s on 32 vCPUs (AMD EPYC 9755).", "r²SCAN relaxation of the perfect supercell, and band edges in the primitive cell, in our DFT code (160 atoms): 18 s on 32 vCPUs (AMD EPYC)."]}